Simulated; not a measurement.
{"formula": "AgAlO2", "space_group": "Pna2_1", "property": "lattice thermal conductivity", "of": {"temperature_K": 600}, "method": {"name": "the phonons' Boltzmann equation with three-phonon, four-phonon and isotope scattering, and wave-like tunnelling between branches, on forces from r²SCAN", "program": "The DFT code, phono3py 4.13 and FourPhonon 1.3, with our own scripts for the force constants", "known_error": "In our tests near 300 K, some in PBEsol, crystals that were too anharmonic for this method or had imaginary modes came out at 0.3 to 4 times the measured value."}, "notes": ["Wavevectors q are in the reciprocal axes of the conventional cell.", "The remaining notes are on the crystal's structure and ground state.", "A real form can lie above another if it is made at high pressure or temperature. DFT can also misrank two forms, as r²SCAN puts rutile above anatase, and hcp Co above bcc.", "r²SCAN puts Cu's and Ag's filled d levels too high, so such a compound's gap is typically 0.8 to 1.5 eV too narrow, and can close."], "caution": "Some of these results are doubtful; see the notes after them.", "values": {"conductivity_W_per_m_K": null}, "structure": {"cell": {"a": 5.395, "b": 6.97, "c": 5.417}, "sites": [["Ag", "4a", 0.053, 0.135, 0], ["Al", "4a", 0.0643, 0.6245, -0.0002], ["O", "4a", 0.0313, 0.5682, 0.3145], ["O", "4a", 0.1217, 0.1735, 0.4355]], "relaxed_in": "r²SCAN", "starting_structure": "a measured one from the Crystallography Open Database"}, "ground_state": {"method": "r²SCAN", "program": "dft", "energy_above_hull_meV_per_atom": 83, "magnetic_order": "none"}, "notes_on_the_results": {"notes": ["The conductivity isn't settled, since at 600 K the calculated widths of its phonons are on average 10.7% of their frequencies, and we trust this perturbation theory only up to 8%. Without four-phonon scattering, whose calculated rates are unsure once they are so high, the mean width would be 7.0%. The fitted force constants give no imaginary phonon.", "The solution itself came to 1.22 W/(m K), as a mean over directions. That and the figures below may be far off, and count as no values. In our tests, crystals that were too anharmonic mostly came out at 0.4 to 0.9 times their measured conductivities, but CuI at 4 times. The force constants were fitted to the forces in 86 randomly displaced supercells, with Born charges found by perturbation theory with r²SCAN.", "By direction, the solution came to 1.13 W/(m K) along a, 1.27 along b and 1.26 along c.", "The heat capacity is 2.97 MJ/(m³ K). In displacements as large as classical thermal motion's, the cubic forces are 25% of the harmonic ones. The strongest bonds set that figure, which says little of a loosely held atom. Over all the modes, most of which carry little heat, the phonons' widths are on average 10.7% of their frequencies, and would be 7.0% without four-phonon scattering. Four-phonon collisions make 34% of the scattering of those that carry the heat.", "Half of the heat is carried by phonons below 117 cm⁻¹, and nine tenths below 545, in a spectrum that reaches 909 and whose widest gap runs from 651 to 809. Half is carried by free paths of over 0.56 nm, in modes that hold 7.2% of the heat capacity. Half is carried by phonons that are faster than 2.0 km/s, and half by those that live longer than 0.42 ps. These medians follow whichever modes still carry the heat, so more scattering can raise them.", "By frequency, in steps of 100 cm⁻¹ from zero, the shares of the heat are 50, 8, 14, 10, 4, 6 and 3%, with 4% above 700. By branch, counted from the lowest at each wavevector, the first 6 carry 19, 16, 7, 1, 1 and 1%, and the other 42 together 56%.", "These are the 8 modes with the largest shares of the heat on this mesh of 567 wavevectors, each with its number of equivalent wavevectors, its frequency, speed and lifetime, and their joint share: branch 2 at q = (0, 1/7, 0), ×2, 20 cm⁻¹, 2.7 km/s, 16 ps, 2.8%; branch 1 at q = (0, 0, 1/9), ×2, 14 cm⁻¹, 2.0 km/s, 26 ps, 2.5%; branch 3 at q = (0, 1/7, 0), ×2, 39 cm⁻¹, 5.2 km/s, 3.7 ps, 2.3%; branch 1 at q = (1/9, 1/7, 1/9), ×8, 26 cm⁻¹, 2.2 km/s, 6.3 ps, 2.2%; branch 1 at q = (1/9, 0, 0), ×2, 14 cm⁻¹, 2.1 km/s, 19 ps, 2.0%; branch 2 at q = (0, 1/7, 1/9), ×4, 23 cm⁻¹, 2.4 km/s, 7.9 ps, 1.8%; branch 1 at q = (1/9, 1/7, 0), ×4, 22 cm⁻¹, 2.2 km/s, 8.3 ps, 1.6%; branch 2 at q = (0, 0, 1/9), ×2, 16 cm⁻¹, 2.2 km/s, 12 ps, 1.4%. The modes nearest Γ also stand for the longer waves that the mesh misses, so their shares, and those of the lowest frequencies, depend on the mesh. The four-phonon rates are sampled at random, so the lifetime and share of a mode that is scattered mostly that way can be far off.", "It would be 41% higher without four-phonon scattering, the same with one isotope of each element, and the same by relaxation times, which treat every collision as resisting the flow. Tunnelling between modes gives 55% of it, or 0.67 W/(m K), which is left out of the shares of the heat above. Tunnelling isn't calculated again for any figure in grains, with one isotope or without four-phonon scattering. Our own correction for the longest sound waves, which phono3py's mesh samples poorly, gives 4% of the conductivity. In grains of 100 nm, whose walls scatter every phonon, it is 1.18 W/(m K), or 97% as much.", "At 600 K its phonons are strongly damped. Heat then also shifts their frequencies, which is left out, and can change the value by a third or more.", "A separate calculation of its harmonic spectrum, by frozen waves, found no imaginary mode at its own wavevectors.", "The remaining notes are on the crystal's structure and ground state.", "The crystal lies 83 meV per atom above another structure of this formula, a measured one (COD 1509232) in space group P6_3/mmc."]}, "run_times": {"this_property": ["Drawing of randomly displaced supercells: 2 s on 4 vCPUs (Intel Xeon).", "r²SCAN single point, 88 runs: from 7 s (48 atoms, 12 k-points) to 33 s (80 atoms, 18 k-points) on 16 vCPUs, summing to 21 min.", "r²SCAN single point, 2 runs (48 atoms, 9 k-points): 29 to 30 s each on 4 vCPUs (AMD EPYC).", "r²SCAN DFPT permittivity and Born charges with their ground state (16 atoms, 96 k-points, further k-points of its own for the field's response): 37 s on 16 vCPUs (AMD EPYC).", "phono3py and FourPhonon, phonon Boltzmann transport with three-phonon scattering and randomly sampled four-phonon processes, after a fit of force constants to given forces (16 atoms, 567 three-phonon q-points): 4.0 min on 16 vCPUs (Intel Xeon).", "Together these used 7.0 vCPU-hours."]}}